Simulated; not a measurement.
{"formula": "YCo2GaC", "space_group": "Cmcm", "property": "magnetic moments under pressure", "method": {"name": "r²SCAN, from cells of slightly less and more volume with the shape and atoms relaxed, at 0 K", "program": "dft", "known_error": "In our tests of r²SCAN on three strongly magnetic metals, the net moment's fall with pressure was within 12% of the measured one in two of them, but three times too small in YFe₂, and in 29 crystals whose d ln m/d ln V was 1 or more, another meta-GGA found no magnetic order in half, and typically differed by a factor of two in the rest."}, "notes": ["The remaining notes are on the crystal's structure and ground state.", "r²SCAN puts the magnetic metals Cr, Fe and Co too low in energy beside many of their compounds, so one that has been made can seem unstable, most of all where that element is among its competing phases."], "caution": "The crystal's structure or ground state is in some doubt; see the notes after the results.", "values": {"log_moment_slope_with_log_volume": 7.44, "hydrostatic_bulk_modulus_GPa": 140}, "structure": {"cell": {"a": 3.804, "b": 10.524, "c": 6.824}, "sites": [["Y", "4c", 0, 0.4485, 0.25], ["Co", "8f", 0, 0.1602, 0.0617], ["Ga", "4c", 0, 0.7294, 0.25], ["C", "4a", 0, 0, 0]], "relaxed_in": "r²SCAN", "starting_structure": "a calculated one from the Alexandria database"}, "ground_state": {"method": "r²SCAN", "program": "dft", "energy_above_hull_meV_per_atom": 39, "magnetic_order": "antiferromagnetic"}, "notes_on_the_results": {"notes": ["With 2% less and more volume (steps of 0.02 in ln V), and the shape and atoms relaxed, in the same magnetic order, the pressure changes by +2.93 and −2.66 GPa, which is a bulk modulus of 140 GPa. Each 1% of volume changes a by 0.33%, b by 0.38% and c by 0.29%.", "The integral of the spin density's size, which is 0.33 μB per atom, changes by −15.72% when squeezed and by +14.03% when stretched, so d ln m/d ln V is 7.44.", "The remaining notes are on the crystal's structure and ground state.", "DFT often gives a metal weak moments that the real one lacks, so this one's may not be real."]}, "run_times": {"this_property": ["r²SCAN relaxation in a fixed cell, 6 runs (20 atoms, 336 k-points, spin-polarised): from 47 s (2 steps) to 2.0 min (4 steps) on 16 vCPUs (Intel Xeon), summing to 8.4 min."]}}